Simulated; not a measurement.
{"formula": "CrNi6Al", "space_group": "P4/mmm", "property": "Bader charges", "method": {"name": "r²SCAN, with Bader's analysis of the density", "program": "our DFT code", "known_error": "In our tests on over 100 crystals, our DFT code's and VASP's mean charges of an element differed by 0.01 e in the median, and by about 0.3 e at most, in perchlorates, where our DFT code's match a calculation with all the electrons."}, "notes": ["Sites are numbered by element in the order of the structure's list, and are given only where an element's atoms differ by 0.05 e or more.", "A Bader charge is not an oxidation state: in a salt it's usually smaller, and in an alloy it also counts how the atoms share the space.", "Our own script averages the atoms' charges, and gives any maximum of the density on a bond between two like atoms of a non-metal or metalloid to those atoms.", "Electrons between the atoms, as in an electride, count as an atom's unless the density has a maximum there.", "The remaining notes are on the crystal's structure and ground state.", "r²SCAN puts the magnetic metals Cr, Fe and Co too low in energy beside many of their compounds, so one that has been made can seem unstable, most of all where that element is among its competing phases.", "r²SCAN can give a metal moments that are too large, or that the real one lacks, and can choose the wrong order."], "structure": {"cell": {"a": 3.524, "c": 7.034}, "sites": [["Cr", "1a", 0, 0, 0], ["Ni", "1c", 0.5, 0.5, 0], ["Ni", "1d", 0.5, 0.5, 0.5], ["Ni", "4i", 0, 0.5, 0.2484], ["Al", "1b", 0, 0, 0.5]], "relaxed_in": "r²SCAN", "starting_structure": "a calculated one from the Alexandria database"}, "values": {"mean_charges_e": {"Cr": 0.87, "Ni": -0.48, "Al": 2.03}, "charges_of_unlike_sites_e": {"Ni1": -0.28, "Ni2": -0.69, "Ni3": -0.48}, "mean_basin_volumes_Å3": {"Cr": 9.6, "Ni": 12.1, "Al": 5.1}}, "ground_state": {"method": "r²SCAN", "program": "our DFT code", "energy_above_hull_meV_per_atom": 13, "magnetic_order": "ferromagnetic"}, "run_times": {"this_property": ["Our DFT code, r²SCAN single point with Bader charges (8 atoms, 1,024 k-points, spin-polarised): 88 s on 4 vCPUs (AMD EPYC)."]}}